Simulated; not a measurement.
{"formula": "Zr4VFe5", "space_group": "P4/mmm", "property": "Bader charges", "method": {"name": "r²SCAN, with Bader's analysis of the density", "program": "our DFT code", "known_error": "In our tests on over 100 crystals, our DFT code's and VASP's mean charges of an element differed by 0.01 e in the median, and by about 0.3 e at most, in perchlorates, where our DFT code's match a calculation with all the electrons."}, "notes": ["Sites are numbered by element in the order of the structure's list, and are given only where an element's atoms differ by 0.05 e or more.", "A Bader charge is not an oxidation state: in a salt it's usually smaller, and in an alloy it also counts how the atoms share the space.", "Our own script averages the atoms' charges, and gives any maximum of the density on a bond between two like atoms of a non-metal or metalloid to those atoms.", "Electrons between the atoms, as in an electride, count as an atom's unless the density has a maximum there.", "The remaining notes are on the crystal's structure and ground state.", "r²SCAN puts the magnetic metals Cr, Fe and Co too low in energy beside many of their compounds, so one that has been made can seem unstable, most of all where that element is among its competing phases.", "r²SCAN can give a metal moments that are too large, or that the real one lacks, and can choose the wrong order."], "caution": "The crystal's structure or ground state is in some doubt; see the notes after the results.", "structure": {"cell": {"a": 3.157, "c": 15.882}, "sites": [["Zr", "2g", 0, 0, 0.1974], ["Zr", "2g", 0, 0, 0.4], ["V", "1a", 0, 0, 0], ["Fe", "1d", 0.5, 0.5, 0.5], ["Fe", "2h", 0.5, 0.5, 0.0866], ["Fe", "2h", 0.5, 0.5, 0.2982]], "relaxed_in": "r²SCAN", "starting_structure": "a guess, made by putting other elements into a known structure and scaling its cell"}, "values": {"mean_charges_e": {"Zr": 1.21, "V": 0.73, "Fe": -1.11}, "charges_of_unlike_sites_e": {"Fe1": -1.25, "Fe2": -0.92, "Fe3": -1.24}, "mean_basin_volumes_Å3": {"Zr": 14.5, "V": 12.2, "Fe": 17.6}}, "ground_state": {"method": "r²SCAN", "program": "our DFT code", "energy_above_hull_meV_per_atom": 140, "magnetic_order": "ferrimagnetic", "kind_of_order_is_decided_in_this_method": false}, "notes_on_the_results": {"notes": ["The remaining notes are on the crystal's structure and ground state.", "The magnetic order is undecided, since the lowest states are too close to rank with confidence."]}, "run_times": {"this_property": ["Our DFT code, r²SCAN single point with Bader charges (10 atoms, 576 k-points, spin-polarised): 44 s on 16 vCPUs (AMD EPYC)."]}}